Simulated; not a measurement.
{"material": "amorphous SiO₂/largely crystalline HfO₂ with an oxide layer of 75% B and 25% Ce", "family": "dipole layers between amorphous silica and largely crystalline hafnia", "design": {"dopant": "B", "codopant": "Ce", "share": 25}, "added_cations_1e14_per_cm2": {"B": 5.44, "Ce": 1.81}, "method": "Learned potentials made this structure. NEP89 quenched the two films, and PET-MAD relaxed them, and then, with every mass set to 25 u, melted the middle of the stack at 5000 K, held it at 3200 K for 4.5 ps, cooled it to 1400 K in 9 ps and then to 100 K, and relaxed it. r²SCAN at 500 eV (PAW, Γ point, dipole correction) then relaxed it for up to 12 steps, towards 0.12 eV/Å. Atoms tagged 0 stayed where the potentials put them, and those tagged 2 moved as one body. The undoped stacks' and crystalline oxides' values were calculated beforehand in the DFT code, with the same PAW files. A threshold shift is the vacuum step of a blank, which is the same stack with a layer of HfO₂, less this stack's.", "check_against_measurements": "This method missed its check: for six elements, differences between mean shifts were 0.32 V off, where 0.25 was allowed and predicting no change gives 0.44. That supports a large change's direction, and not its size. The other quantities are unchecked. No measured shift was compared for B. No measured shift was compared for Ce.", "limits": "There is no silicon channel, gate metal or fixed charge, and the layer was put at the interface by hand. The potentials have no explicit long-range electrostatics. PET-MAD's energies favour large dipoles more than r²SCAN's do, so it probably exaggerates differences between layers. The slab's free faces can set its gap. The melt's height is fixed by an assumed volume for each oxide, which the added thickness mostly repeats.", "note": "This is one small glass. Its step scatters from glass to glass by 0.6 to 1.2 V, depending on the layer, so only the mean of many is a prediction. A state's shares are as the DFT code divides it among the atoms, and another division would give other shares.", "zero_of_the_shifts": "The blank only adds HfO₂ to HfO₂, which should shift nothing, yet its vacuum step lies 0.26 ± 0.05 V from that of the stack with no layer, for an unknown cause. So the zero of these shifts is unsure by about that much, and those from the blank were mostly more negative than the measured ones.", "threshold_shift_of_all_cells_V": {"mean": -0.508, "standard_error": 0.073, "cells": 122, "mean_from_the_stack_with_no_layer": -0.241}, "r2SCAN": {"vacuum_step_hafnia_less_silica_eV": -0.342, "slab_gap_eV": 1.007, "highest_filled_state_shares": {"Si": 0.0, "O": 0.96, "Hf": 0.04, "Ce": 0.0, "B": 0.0}, "lowest_empty_state_shares": {"Si": 0.0, "O": 0.05, "Hf": 0.0, "Ce": 0.95, "B": 0.0}, "threshold_shift_V": -1.131, "largest_force_left_eV_per_angstrom": 0.118, "dopants": {"B": {"effective_coordination_number": 2.73, "oxygen_bond_angstrom": 1.345, "share_of_its_oxygens_on_Si": 0.59, "share_of_its_oxygens_on_Hf": 0.41}, "Ce": {"effective_coordination_number": 4.23, "oxygen_bond_angstrom": 2.198, "share_of_its_oxygens_on_Si": 0.62, "share_of_its_oxygens_on_Hf": 0.5}}, "Si_O_Si_bridges": 38, "oxygens_on_one_Si": 20, "O_O_bonds": 0}, "structure_from_the_learned_potentials": {"cell_angstrom": [10.5, 10.5, 29.0], "elements": "Si Si O O O O O Si O O Si O O O Si O O O Si O O Si Si O O O O Si O O O O Si O Si O Si O Si O O O O O Si O Si Si Si O O Si Si O O O O O O Si O O O O O Si O Si Si O Si O O O O Hf O Hf Hf Hf O O O O O O Hf Hf Hf O O O Hf Hf Hf O O O O O Hf O O O O Hf Hf O O Hf O Hf O O O Hf Hf O O O Hf Hf O O Hf O Hf Hf O Hf O Hf O O O O O O O O O O O O O O O Ce O O B B O O O O B Ce B B O B O O O", "tags": "000111010100000011001001000110110001111011011111100000000101101100010110222122122112112112122112112122221111222212121212121111222122111111112222111111111111111111111", "positions_angstrom": [[7.484, 8.54, 6.217], [7.099, 0.85, 6.206], [1.597, 6.34, 5.875], [8.479, 1.11, 11.077], [7.046, 4.104, 17.908], [10.234, 0.726, 15.951], [4.735, 9.194, 8.884], [1.114, 0.868, 16.732], [6.748, 2.186, 5.339], [0.857, 0.325, 18.272], [2.865, 2.581, 6.342], [6.34, 3.605, 7.45], [8.898, 7.745, 6.264], [1.711, 3.65, 5.905], [1.023, 4.974, 6.516], [5.766, 0.5, 7.105], [2.566, 7.611, 12.419], [7.531, 5.858, 12.221], [5.43, 6.338, 5.98], [4.28, 2.982, 5.702], [5.465, 4.266, 12.152], [6.027, 9.98, 8.356], [9.657, 0.68, 8.036], [9.878, 2.875, 11.492], [5.428, 6.012, 7.596], [2.886, 7.628, 7.832], [1.308, 4.886, 8.118], [2.462, 6.218, 13.245], [1.312, 6.537, 10.387], [9.919, 5.189, 6.324], [6.749, 0.009, 9.689], [4.957, 6.216, 10.932], [6.574, 5.019, 8.232], [10.076, 2.051, 8.83], [5.82, 3.424, 5.909], [1.561, 2.928, 10.147], [8.212, 10.232, 10.325], [4.489, 2.831, 17.768], [1.588, 7.952, 11.188], [6.456, 7.503, 5.551], [5.477, 3.395, 15.292], [10.047, 4.684, 9.844], [7.07, 8.876, 7.765], [5.067, 6.04, 16.161], [4.118, 4.846, 11.337], [6.756, 4.762, 9.805], [6.382, 5.394, 11.247], [5.179, 2.277, 16.403], [8.339, 7.666, 14.746], [3.097, 2.569, 7.941], [2.08, 8.963, 5.745], [1.762, 10.338, 6.576], [2.645, 7.499, 6.227], [8.332, 1.097, 7.225], [2.472, 10.2, 8.02], [7.482, 9.965, 5.405], [10.321, 6.966, 8.275], [2.422, 8.881, 10.178], [4.007, 6.961, 5.538], [0.528, 5.824, 9.196], [1.804, 2.29, 16.787], [2.395, 1.121, 5.821], [9.333, 10.057, 9.141], [3.897, 3.969, 10.005], [0.201, 0.15, 6.905], [9.241, 6.435, 7.154], [7.943, 5.784, 7.845], [10.47, 3.1, 9.996], [3.154, 8.936, 8.753], [0.149, 8.556, 11.6], [3.015, 2.716, 9.525], [5.884, 4.93, 5.253], [5.56, 4.147, 21.731], [5.562, 7.648, 21.724], [8.088, 0.654, 21.925], [0.334, 7.697, 19.662], [8.085, 7.652, 21.922], [4.304, 0.647, 23.308], [6.178, 0.464, 19.123], [9.553, 4.15, 23.32], [2.834, 7.644, 21.915], [6.376, 9.807, 17.317], [1.209, 4.541, 18.178], [0.313, 0.66, 21.727], [3.717, 6.106, 14.281], [6.753, 5.831, 20.116], [4.305, 4.145, 23.314], [9.159, 2.164, 14.742], [8.178, 10.405, 16.562], [5.593, 2.399, 23.688], [7.705, 0.794, 14.96], [0.309, 4.147, 21.737], [9.554, 7.65, 23.309], [5.656, 8.02, 16.546], [10.433, 4.374, 19.698], [3.154, 2.393, 23.743], [1.712, 9.249, 20.111], [2.37, 10.291, 16.407], [0.345, 9.402, 23.671], [1.676, 2.554, 20.049], [1.722, 9.398, 22.204], [0.311, 7.646, 21.726], [2.838, 0.65, 21.918], [3.155, 9.395, 23.729], [1.401, 7.766, 17.982], [9.931, 0.696, 19.678], [5.788, 4.166, 19.458], [8.835, 8.647, 15.917], [8.404, 5.905, 23.741], [9.557, 0.651, 23.311], [5.564, 0.657, 21.729], [1.718, 2.397, 22.217], [8.595, 6.045, 14.856], [5.593, 9.398, 23.675], [9.543, 2.629, 19.676], [6.97, 5.9, 22.213], [2.762, 9.433, 18.419], [8.085, 4.151, 21.934], [2.766, 5.552, 16.408], [3.155, 5.9, 23.739], [2.714, 6.204, 18.274], [6.972, 9.402, 22.212], [1.531, 6.009, 20.113], [8.327, 0.571, 18.544], [7.694, 7.539, 19.497], [6.452, 2.342, 20.013], [4.302, 7.645, 23.303], [1.717, 5.895, 22.216], [8.406, 9.401, 23.74], [2.582, 3.107, 18.418], [0.344, 5.902, 23.688], [6.969, 2.401, 22.219], [9.348, 8.982, 19.629], [6.772, 9.313, 20.077], [3.999, 7.821, 18.132], [8.679, 2.936, 16.607], [7.072, 7.285, 17.749], [4.195, 0.188, 18.853], [3.208, 0.369, 12.527], [6.627, 1.86, 17.144], [8.406, 2.4, 23.747], [5.593, 5.899, 23.68], [0.345, 2.397, 23.69], [2.834, 4.146, 21.931], [4.247, 9.169, 15.645], [8.325, 8.982, 11.337], [9.739, 1.115, 13.094], [9.746, 4.985, 13.162], [0.056, 3.578, 14.237], [4.342, 1.06, 15.756], [7.528, 3.022, 17.255], [9.367, 8.548, 12.121], [9.411, 6.185, 19.507], [6.694, 7.668, 14.788], [3.62, 1.352, 10.229], [3.848, 4.756, 19.15], [3.712, 10.36, 15.832], [6.5, 5.045, 14.432], [3.808, 5.879, 15.638], [9.382, 1.631, 11.946], [2.792, 4.979, 12.204], [3.4, 0.831, 11.419], [9.118, 8.037, 13.348], [0.969, 6.106, 13.751], [7.98, 3.638, 13.829]]}, "structure_after_r2SCAN": {"cell_angstrom": [10.5, 10.5, 29.0], "elements": "Si Si O O O O O Si O O Si O O O Si O O O Si O O Si Si O O O O Si O O O O Si O Si O Si O Si O O O O O Si O Si Si Si O O Si Si O O O O O O Si O O O O O Si O Si Si O Si O O O O Hf O Hf Hf Hf O O O O O O Hf Hf Hf O O O Hf Hf Hf O O O O O Hf O O O O Hf Hf O O Hf O Hf O O O Hf Hf O O O Hf Hf O O Hf O Hf Hf O Hf O Hf O O O O O O O O O O O O O O O Ce O O B B O O O O B Ce B B O B O O O", "tags": "000111010100000011001001000110110001111011011111100000000101101100010110222122122112112112122112112122221111222212121212121111222122111111112222111111111111111111111", "positions_angstrom": [[7.484, 8.54, 6.217], [7.099, 0.85, 6.206], [1.597, 6.34, 5.875], [8.466, 1.117, 11.075], [7.149, 3.775, 18.101], [10.333, 0.491, 16.014], [4.735, 9.194, 8.884], [1.196, 0.574, 16.838], [6.748, 2.186, 5.339], [0.891, -0.005, 18.353], [2.865, 2.581, 6.342], [6.34, 3.605, 7.45], [8.898, 7.745, 6.264], [1.711, 3.65, 5.905], [1.023, 4.974, 6.516], [5.766, 0.5, 7.105], [2.613, 7.529, 12.424], [7.614, 5.625, 12.285], [5.43, 6.338, 5.98], [4.28, 2.982, 5.702], [5.486, 4.095, 12.127], [6.027, 9.98, 8.356], [9.657, 0.68, 8.036], [9.933, 2.819, 11.514], [5.428, 6.012, 7.596], [2.886, 7.628, 7.832], [1.308, 4.886, 8.118], [2.507, 6.148, 13.278], [1.312, 6.499, 10.398], [9.919, 5.189, 6.324], [6.762, -0.019, 9.694], [5.054, 6.154, 11.065], [6.574, 5.019, 8.232], [10.076, 2.051, 8.83], [5.82, 3.424, 5.909], [1.583, 2.903, 10.147], [8.223, 10.221, 10.344], [4.588, 2.502, 17.938], [1.608, 7.9, 11.217], [6.456, 7.503, 5.551], [5.572, 3.146, 15.459], [10.057, 4.652, 9.848], [7.07, 8.876, 7.765], [5.119, 5.78, 16.172], [4.166, 4.794, 11.37], [6.771, 4.734, 9.8], [6.446, 5.25, 11.302], [5.263, 1.999, 16.546], [8.373, 7.497, 14.797], [3.097, 2.569, 7.941], [2.08, 8.963, 5.745], [1.762, 10.338, 6.576], [2.645, 7.499, 6.227], [8.332, 1.097, 7.225], [2.472, 10.2, 8.02], [7.482, 9.965, 5.405], [10.321, 6.966, 8.275], [2.418, 8.841, 10.183], [4.007, 6.961, 5.538], [0.518, 5.81, 9.201], [1.903, 1.984, 16.941], [2.395, 1.121, 5.821], [9.34, 10.059, 9.15], [3.893, 4.027, 9.971], [0.201, 0.15, 6.905], [9.241, 6.435, 7.154], [7.943, 5.784, 7.845], [10.49, 3.077, 10.006], [3.154, 8.936, 8.753], [0.179, 8.484, 11.687], [3.043, 2.74, 9.522], [5.884, 4.93, 5.253], [5.57, 3.808, 21.876], [5.573, 7.309, 21.869], [8.098, 0.315, 22.07], [0.373, 7.358, 19.813], [8.095, 7.313, 22.067], [4.314, 0.308, 23.453], [6.231, 0.134, 19.268], [9.564, 3.811, 23.465], [2.844, 7.305, 22.06], [6.454, 9.525, 17.417], [1.289, 4.21, 18.3], [0.323, 0.321, 21.872], [3.738, 5.985, 14.33], [6.786, 5.502, 20.256], [4.315, 3.806, 23.458], [9.254, 1.929, 14.83], [8.232, 10.182, 16.676], [5.604, 2.06, 23.833], [7.813, 0.564, 15.045], [0.32, 3.809, 21.882], [9.564, 7.312, 23.454], [5.697, 7.754, 16.702], [10.493, 4.039, 19.825], [3.164, 2.054, 23.888], [1.724, 8.952, 20.241], [2.446, 9.998, 16.513], [0.356, 9.063, 23.816], [1.747, 2.217, 20.185], [1.732, 9.059, 22.349], [0.322, 7.307, 21.871], [2.848, 0.312, 22.062], [3.165, 9.056, 23.874], [1.445, 7.45, 18.133], [10.002, 0.34, 19.817], [5.836, 3.835, 19.612], [8.897, 8.437, 15.989], [8.414, 5.566, 23.886], [9.567, 0.312, 23.456], [5.575, 0.319, 21.874], [1.728, 2.059, 22.362], [8.668, 5.878, 14.888], [5.604, 9.06, 23.82], [9.637, 2.281, 19.806], [6.98, 5.561, 22.358], [2.778, 9.123, 18.54], [8.095, 3.812, 22.079], [2.816, 5.329, 16.459], [3.166, 5.561, 23.884], [2.742, 5.886, 18.364], [6.983, 9.063, 22.357], [1.576, 5.673, 20.243], [8.392, 0.261, 18.687], [7.731, 7.205, 19.638], [6.488, 2.005, 20.16], [4.313, 7.306, 23.448], [1.728, 5.556, 22.361], [8.417, 9.062, 23.885], [2.662, 2.788, 18.579], [0.354, 5.563, 23.832], [6.98, 2.062, 22.364], [9.386, 8.642, 19.767], [6.802, 8.979, 20.204], [4.043, 7.51, 18.201], [8.756, 2.647, 16.719], [7.123, 6.988, 17.876], [4.25, -0.169, 18.963], [3.273, 0.396, 12.51], [6.721, 1.561, 17.256], [8.416, 2.061, 23.892], [5.604, 5.56, 23.825], [0.356, 2.058, 23.835], [2.844, 3.808, 22.076], [4.34, 8.914, 15.735], [8.374, 8.983, 11.367], [9.746, 1.017, 13.076], [9.851, 4.803, 13.27], [0.148, 3.371, 14.324], [4.412, 0.801, 15.888], [7.615, 2.723, 17.4], [9.38, 8.49, 12.175], [9.459, 5.843, 19.639], [6.74, 7.44, 14.911], [3.71, 1.407, 10.23], [3.911, 4.465, 19.246], [3.795, 10.095, 15.961], [6.577, 4.809, 14.54], [3.839, 5.672, 15.674], [9.392, 1.586, 11.951], [2.83, 4.917, 12.223], [3.504, 0.878, 11.419], [9.074, 7.943, 13.377], [1.02, 6.032, 13.794], [8.056, 3.432, 13.976]]}, "run_times": ["melt and quench of 2 cells with the learned potential PET-MAD, 64 runs (165 atoms): 2,127 to 4,550 s each on 4 vCPUs (AMD EPYC, Intel Xeon).", "r²SCAN relaxation, 126 runs (165 atoms): 375 to 9,217 s each on 16 vCPUs (AMD EPYC, Intel Xeon).", "HSE06 single point, 3 runs (165 atoms): 893 to 955 s each on 16 vCPUs (Intel Xeon).", "r²SCAN relaxation, with no result as it passed its time limit: 21,604 s on 16 vCPUs (Intel Xeon)."]}